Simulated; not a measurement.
{"formula": "La2CoGe", "space_group": "P2_1/m", "property": "relaxed structure and formation energy", "method": {"name": "r²SCAN", "program": "dft", "known_error": "On alloys and other crystals with few anions or none in our tests, it missed measured formation enthalpies by 0.05 eV per atom and volumes by 1.5% on average. Its competing phases and elements may have used any of our builds. Put on one zero, their energies agreed within 0.13 meV per atom in nine of ten, but about one magnetic run in fifty ended in another state."}, "notes": ["A learned potential took the relaxation's first steps, and DFT finished it. No distortion of lower symmetry was looked for, except any that an order of spins or orbitals brings, so the crystal may be unstable against one.", "The hull is built from a list of measured and predicted phases of these elements, in the same method. Most of those were relaxed by a learned potential and then loosely by DFT, which in a few left the potential's cell as it was.", "In our tests the cohesive energies of 22 transition metals missed by 0.4 eV per atom on average, and a compound carries its elements' errors in proportion.", "The states at the Fermi level are averaged over about 0.1 eV.", "A label such as La1 counts that element's sites, in the structure's order.", "The formation energy is relative to double hcp La, ferromagnetic fcc Co (lower in r²SCAN than its usual form) and diamond Ge.", "Our list of phases has no other structure of this formula, so none was compared.", "r²SCAN puts the magnetic metals Cr, Fe and Co too low in energy beside many of their compounds, so one that has been made can seem unstable, most of all where that element is among its competing phases. In our tests, the formation energies of CoSb, Co₂P, Zr₂Co, HfCo₂, FeGe, FeSi and Cr₃Si lay about 0.1 to 0.2 eV per atom above measured ones, but those of Pt's alloys with Cr or Fe (CrPt₃, FePt, FePt₃ and Fe₃Pt) lay about as far below."], "values": {"formation_energy_eV_per_atom": -0.431, "energy_above_hull_meV_per_atom": 161, "cohesive_energy_eV_per_atom": 4.55, "band_gap_eV": 0.0, "states_at_fermi_level_per_eV_per_atom": 0.72, "unenhanced_sommerfeld_coefficient_mJ_per_K2_per_mol_of_atoms": 1.7, "density_g_per_cm3": 6.55, "volume_Å3_per_atom": 25.95, "magnetic_order": "none", "dimensions_of_bonding": 3, "is_polar": false, "nearest_neighbours_Å": {"La–Co": 2.39, "Co–Ge": 2.47}, "neighbours": {"La1": "3 Co (1 at 2.39 and 2 at 3.29 Å), 3 Ge (2 at 3.11 and 1 at 3.26 Å) and 5 La (3 at 3.67 and 2 at 3.94 Å)", "La2": "3 Co (1 at 2.80 and 2 at 3.28 Å), 4 Ge (1 at 3.06 and 3 at 3.18 Å) and 3 La (1 at 3.67 and 2 at 3.83 Å)", "Co": "6 La (1 at 2.39, 1 at 2.80 and 4 at 3.28 to 3.29 Å) and 2 Ge at 2.47 Å", "Ge": "2 Co at 2.47 Å (131° apart) and 7 La at 3.06 to 3.26 Å"}, "lowest_mixture_of_other_formulas": [{"formula": "La4Ge3", "space_group": "I-43d", "share_of_atoms": 0.583, "formation_energy_eV_per_atom": -0.974, "structure_is_by_analogy": true}, {"formula": "LaCo", "space_group": "P6_3/mmc", "share_of_atoms": 0.25, "formation_energy_eV_per_atom": -0.07, "structure_is_from": "our own calculations"}, {"formula": "LaCo3", "space_group": "R-3m", "share_of_atoms": 0.167, "formation_energy_eV_per_atom": -0.036, "structure_is_from": "Alexandria"}], "energy_above_that_mixture_meV_per_atom": 161}, "structure": {"cell": {"a": 5.989, "b": 4.487, "c": 7.997, "beta": 104.93}, "sites": [["La", "2e", 0.2494, 0.25, 0.456], ["La", "2e", 0.2363, 0.25, 0.9122], ["Co", "2e", 0.4893, 0.25, 0.2591], ["Ge", "2e", 0.6862, 0.25, 0.797]], "relaxed_in": "r²SCAN", "before_relaxation": {"source": "a calculated one from the Alexandria database", "space_group": "P2_1/m", "cell": {"a": 6.071, "b": 4.492, "c": 8.049, "beta": 110.67}, "sites": [["La", "2e", 0.2335, 0.25, 0.4493], ["La", "2e", 0.2366, 0.25, 0.9213], ["Co", "2e", 0.5154, 0.25, 0.2582], ["Ge", "2e", 0.6705, 0.25, 0.7925]]}}, "notes_on_the_results": {"notes": ["No lower state came from starting with parallel spins. The first, coarse run had moments, which died in the relaxation."]}, "run_times": {"relaxation_and_ground_state": ["The learned potential PET-OMat, first guess at the structure, which DFT may not use (8 atoms): 9 s on 4 vCPUs (Intel Xeon).", "r²SCAN single point, 4 runs (8 atoms): from 9 s (150 k-points, light settings) to 92 s (150 k-points, spin-polarised, light settings) on 4 vCPUs (Intel Xeon), summing to 2.5 min.", "r²SCAN single point (8 atoms, 420 k-points): 15 s on 16 vCPUs (Intel Xeon).", "r²SCAN relaxation, 2 runs (8 atoms, 200 k-points, spin-polarised): 2.1 min (15 steps) and 2.6 min (16 steps) on 16 vCPUs (Intel Xeon).", "r²SCAN single point with band energies (8 atoms, 240 k-points, bands at 276 k-points): 32 s on 16 vCPUs (Intel Xeon).", "Together these used 99 vCPU-minutes."]}}